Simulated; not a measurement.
{"kind": "a ferroelectric domain wall in a random alloy", "material": "Al₀.₉₁₇In₀.₀₈₃N", "phase": "wurtzite (P6₃mc), whose non-polar parent has flat hexagonal layers. That phase is assumed, and needn't be the stable one, nor switch in practice", "condition": "on its own relaxed lattice", "wall": "180° wall on (10-10), the zigzag inversion boundary IDB*", "method": "Plane-wave PAW DFT at 0 K, with no applied field and no zero-point energy, in the DFT code, whose builds are named with the runs below. The main method is r²SCAN+rVV10, on whose forces the structures were relaxed. The periodic cell has 216 sites and two walls, and is 24 Å long. It holds one random arrangement (number 1), with the guests spread evenly over the planes, and its lattice is the single domain's, relaxed in the host's shape. The wall's energy is the mean of four walls, from two cells in which the domains have changed places, so that the alloy's local preference for either domain cancels. One wall was then put at four places, 2.7 Å apart, which climbing elastic bands join, with the wall held flat, so that all the rows of atoms in one plane reverse together. A wall that moves row by row meets lower barriers. The learned potential PET-MAD proposed starts and steps. It relaxed 6 shaken copies of each single domain, 11 of each place of the wall and several starting paths for each band, and DFT tried the lowest. A copy of a single domain in which a row had reversed wasn't counted, though in a rich alloy one can be lower. The values in r²SCAN, PBEsol, LDA and HSE06 are single points on the main method's structures, stretched as each one's lattice of the pure host is, which tend to agree better than separate relaxations would. In a rich alloy the pure host's stretch leaves the other methods under stress. The DFT code's energies are on a shifted 2×2×1 k-mesh, at a cutoff of 540 eV (510 in HSE06). Its search for lower electronic states was on for each of those points, which were closed shells, without spin.", "numerical_checks": "One arrangement in a small cell is only a sample. Along one series of AlScN the wall's energy strayed from a smooth trend by up to about 20%. Barriers hold only for the cell that is named, since in AlN eight lone defects' effects on one changed by 100% of their mean size, on average, in a cell of twice the area.", "series": ["The 180° wall on (10-10), the zigzag inversion boundary IDB*, in AlN alloyed with In, in arrangement 1, changing the share of its Al that is replaced", "The 180° wall on (10-10), the zigzag inversion boundary IDB*, in AlN with about 8% of its Al replaced, in arrangement 1, changing the guests"], "lab_check": "No measured barrier or binding energy was found, nor any directly measured wall energy, so those are unchecked. The main method met five of six marks on walls' structure and gap, which were set beforehand. At GaN's (10-10) wall one domain's Ga layers lie 7.5 pm along c from the other's N layers, against a measured 8 ± 1 (7% less), and the wall expands by 4.7 pm, against 0 ± 4, which is the miss (1.7% of the planes' spacing; Labat et al., doi:10.1021/acsnano.5b03857). That plane is lower than (11-20), as is seen. The gap there is unchanged within 0.4%, where luminescence suggests a fall of 0.55% (arXiv:1607.04036). That met its mark only barely, so small changes of a gap shouldn't be trusted. In GaN with 31% Sc, the steps between facing columns are 2% larger for the metals, and 15% smaller for N, than those imaged in a film that its authors modelled at that share (arXiv:2312.08645).", "wall_energy_mJ_per_m2": {"r²SCAN+rVV10": 245, "r²SCAN": 234, "PBEsol": 240, "LDA": 255, "HSE06": 236}, "mean_barrier_of_the_three_steps_in_both_directions_mJ_per_m2": {"r²SCAN+rVV10": 584, "r²SCAN": 583, "PBEsol": 536, "LDA": 564, "HSE06": 578}, "agreement": "The methods agree on the sign of the wall's energy, and span 8% of the largest value. The methods agree on the sign of the mean barrier to one step of the wall, and span 8% of the largest value.", "frame": "The wall lies in the xy plane, with the domain A above it and B below, and a step moves it upwards, so that B grows. From the non-polar parent, A's cations are shifted against its anions towards +x, and B's towards −x, and at a 90° wall both towards +z as well. A row is a line of atoms along x.", "steps": [{"band": 1, "cations_in_the_rows_that_reverse": {"Al": 11, "In": 1}, "barrier_upwards_and_downwards_eV": {"r²SCAN+rVV10": [3.296, 3.568], "r²SCAN": [3.304, 3.568], "PBEsol": [3.036, 3.287], "LDA": [3.155, 3.405], "HSE06": [3.273, 3.53]}}, {"band": 2, "cations_in_the_rows_that_reverse": {"Al": 11, "In": 1}, "barrier_upwards_and_downwards_eV": {"r²SCAN+rVV10": [3.437, 3.459], "r²SCAN": [3.436, 3.459], "PBEsol": [3.175, 3.19], "LDA": [3.29, 3.305], "HSE06": [3.401, 3.421]}}, {"band": 3, "cations_in_the_rows_that_reverse": {"Al": 11, "In": 1}, "barrier_upwards_and_downwards_eV": {"r²SCAN+rVV10": [3.542, 3.439], "r²SCAN": [3.544, 3.441], "PBEsol": [3.267, 3.181], "LDA": [3.383, 3.297], "HSE06": [3.502, 3.403]}}], "in_r²SCAN+rVV10": {"lattice_Å": {"a": 3.137, "c": 5.041}, "shift_between_the_domains_as_a_share_of_the_pure_host's": 1.022, "wall's_area_in_the_cell_Å2": 94.9, "pure_host's_wall_energy_mJ_per_m2": 257, "bonds_and_charges": {"about": "An ion's neighbours are the counter-ions within 1.27 times the mean of its three shortest bonds.", "in_a_single_domain": {"Al": {"ions_by_number_of_neighbours": {"4": 99}, "shortest_mean_longest_bond_Å": [1.846, 1.896, 1.947], "least_and_most_Bader_charge": [2.5, 2.5]}, "N": {"least_and_most_Bader_charge": [-2.5, -2.04]}, "In": {"ions_by_number_of_neighbours": {"4": 9}, "shortest_mean_longest_bond_Å": [2.086, 2.106, 2.128], "least_and_most_Bader_charge": [1.55, 1.56]}}, "within_2.9_Å_of_the_walls": {"Al": {"ions_by_number_of_neighbours": {"4": 44}, "shortest_mean_longest_bond_Å": [1.845, 1.89, 1.974], "least_and_most_Bader_charge": [2.5, 2.51]}, "N": {"least_and_most_Bader_charge": [-2.51, -2.26]}, "In": {"ions_by_number_of_neighbours": {"4": 4}, "shortest_mean_longest_bond_Å": [2.072, 2.108, 2.201], "least_and_most_Bader_charge": [1.55, 1.58]}}}}, "gap_on_the_k-mesh,_which_misses_Γ,_in_a_single_domain_and_with_the_walls_eV": {"r²SCAN+rVV10": [4.69, 4.61], "HSE06": [5.49, 5.41]}, "structure_in_r²SCAN+rVV10": {"about": "The atoms within 2.9 Å of the plane where the domains were joined, in Å.", "cell": [[10.082, 0.0, 0.0], [0.0, 9.411, 0.0], [0.059, 1.562, 24.508]], "atoms": ["Al -0.326 6.223 -1.845", "N 2.738 6.254 -1.853", "Al -0.334 0.042 -1.843", "N 2.729 -0.002 -1.778", "Al -0.371 3.149 -1.818", "N 2.782 3.164 -1.812", "Al 4.645 6.247 -1.769", "N 7.894 6.089 -1.929", "Al 4.644 0.027 -1.743", "N 7.892 0.176 -1.924", "Al 4.679 3.143 -1.803", "N 7.813 3.146 -1.856", "Al 2.135 7.806 -0.975", "N 0.170 7.840 -0.979", "Al 2.143 1.614 -0.974", "N 0.228 1.589 -0.965", "Al 2.178 4.702 -0.931", "N 0.261 4.691 -0.936", "In 7.320 7.838 -0.971", "N 5.122 7.836 -0.874", "Al 7.217 1.616 -0.980", "N 5.281 1.591 -0.914", "Al 7.192 4.665 -0.974", "N 5.262 4.696 -0.916", "Al 0.281 7.811 0.939", "N 2.172 7.670 0.877", "Al 0.300 1.606 0.930", "N 2.199 1.740 0.877", "Al 0.344 4.700 0.957", "N 2.269 4.702 0.957", "Al 5.404 7.823 1.002", "N 7.315 7.829 1.141", "Al 5.445 1.598 0.958", "N 7.368 1.593 0.905", "Al 5.382 4.702 0.962", "N 7.310 4.691 0.906", "In 2.858 9.411 1.792", "N -0.236 9.419 1.832", "Al 2.879 3.172 1.822", "N -0.276 3.153 1.834", "Al 2.867 6.233 1.815", "N -0.277 6.249 1.844", "Al 7.920 9.461 1.834", "N 4.960 9.434 1.828", "Al 7.916 3.154 1.803", "N 4.788 3.135 1.834", "Al 7.909 6.204 1.829", "N 4.757 6.261 1.827"]}, "run_times": ["r²SCAN+rVV10 relaxation of the unit cell, with starts or steps proposed by the learned potential PET-MAD, and its Berry phases (4 atoms): 26 s on 8 vCPUs (AMD EPYC).", "r²SCAN+rVV10 relaxations and elastic bands of a clean wall in the DFT code, with starts or steps proposed by the learned potential PET-MAD (36 atoms): 259 s on 8 vCPUs (AMD EPYC).", "r²SCAN+rVV10 single points, with a search for lower electronic states (36 atoms): 39 s on 8 vCPUs (AMD EPYC).", "r²SCAN+rVV10 relaxations of the alloy's two single domains, in the DFT code, with starts or steps proposed by the learned potential PET-MAD (216 atoms): 221 s on 16 vCPUs (AMD EPYC).", "r²SCAN+rVV10 relaxations of the alloy with the wall at one place, in the DFT code, with starts or steps proposed by the learned potential PET-MAD, 5 runs (216 atoms): 131 to 186 s each on 16 vCPUs (AMD EPYC).", "r²SCAN+rVV10 elastic bands of one step of the wall, in the DFT code, with starts or steps proposed by the learned potential PET-MAD, 3 runs (216 atoms): 1,148 to 1,492 s each on 16 vCPUs (AMD EPYC).", "r²SCAN+rVV10 single points, with a search for lower electronic states (216 atoms): 493 s on 16 vCPUs (AMD EPYC).", "r²SCAN relaxation of the unit cell, with starts or steps proposed by the learned potential PET-MAD, and its Berry phases (4 atoms): 22 s on 8 vCPUs (AMD EPYC).", "r²SCAN single points, with a search for lower electronic states (216 atoms): 319 s on 16 vCPUs (AMD EPYC).", "PBEsol relaxation of the unit cell, with starts or steps proposed by the learned potential PET-MAD, and its Berry phases (4 atoms): 20 s on 8 vCPUs (AMD EPYC).", "PBEsol single points, with a search for lower electronic states (216 atoms): 243 s on 16 vCPUs (AMD EPYC).", "LDA relaxation of the unit cell, with starts or steps proposed by the learned potential PET-MAD, and its Berry phases (4 atoms): 17 s on 8 vCPUs (AMD EPYC).", "LDA single points, with a search for lower electronic states (216 atoms): 240 s on 16 vCPUs (AMD EPYC).", "HSE06 relaxation of the unit cell, with starts or steps proposed by the learned potential PET-MAD (4 atoms): 19 s on 8 vCPUs (AMD EPYC).", "HSE06 single points, with a search for lower electronic states (216 atoms): 124 s on one H200."]}